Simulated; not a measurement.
{"formula": "V6PtGa5", "space_group": "Immm", "property": "electric field gradients and quadrupole couplings", "method": {"name": "r²SCAN", "program": "dft", "known_error": "These runs use the DFT code's usual PAW data, as the ground state did."}, "notes": ["The gradients are for atoms at rest. Vzz is the tensor's principal value of largest size. A coupling is the size of eQVzz/h, for the isotope's tabulated quadrupole moment Q (Stone, IAEA, INDC(NDS)-0833, 2021). A site's number counts its element's sites in the structure's order.", "Spin–orbit coupling is left out, which can move the gradients at and beside Pt. In our tests it moved some heavy elements' by next to nothing, and Bi's in Bi₂Se₃ by over half.", "We haven't compared a gradient at Pt with measurement, so the known error doesn't cover it.", "The gradients are those of the magnetic state, whose order, uneven filling of the orbitals or slight distortion can give a site a gradient or an asymmetry that the structure's symmetry forbids. Where it makes a site's atoms differ, the largest is given. An NQR line leaves out the hyperfine field of that order, which would split it.", "The remaining notes are on the crystal's structure and ground state.", "r²SCAN can give a metal moments that are too large, or that the real one lacks, and can choose the wrong order.", "r²SCAN's large moments on V made several metals' volumes over 5% too large in our tests."], "values": {"sites": {"V1": {"Vzz_1e21_V_per_m2": 1.36, "asymmetry": 0.02, "isotope": "51V", "quadrupole_coupling_size_MHz": 1.7, "highest_NQR_line_MHz": 0.365}, "V2": {"Vzz_1e21_V_per_m2": -1.72, "asymmetry": 0.12, "isotope": "51V", "quadrupole_coupling_size_MHz": 2.16, "highest_NQR_line_MHz": 0.462}, "Pt": {"Vzz_1e21_V_per_m2": -24.9, "asymmetry": 0.26, "Vzz_axis": "along b"}, "Ga1": {"Vzz_1e21_V_per_m2": -9.01, "asymmetry": 0.14, "isotope": "69Ga", "quadrupole_coupling_size_MHz": 37.2, "highest_NQR_line_MHz": 18.7}, "Ga2": {"Vzz_1e21_V_per_m2": -5.08, "asymmetry": 0.09, "isotope": "69Ga", "quadrupole_coupling_size_MHz": 21.0, "highest_NQR_line_MHz": 10.5}, "Ga3": {"Vzz_1e21_V_per_m2": -8.48, "asymmetry": 0.03, "isotope": "69Ga", "quadrupole_coupling_size_MHz": 35.0, "highest_NQR_line_MHz": 17.5}}}, "structure": {"cell": {"a": 3.715, "b": 7.96, "c": 11.6}, "sites": [["V", "4g", 0, 0.2607, 0], ["V", "8l", 0, 0.2438, 0.3314], ["Pt", "2b", 0, 0.5, 0.5], ["Ga", "2c", 0.5, 0.5, 0], ["Ga", "4i", 0, 0, 0.1553], ["Ga", "4j", 0.5, 0, 0.3298]], "relaxed_in": "r²SCAN", "starting_structure": "a calculated one from the Alexandria database"}, "ground_state": {"method": "r²SCAN", "program": "dft", "energy_above_hull_meV_per_atom": 0, "magnetic_order": "antiferromagnetic"}, "notes_on_the_results": {"notes": ["By Löwdin's projections in the DFT code, Pt's d orbitals hold 8.93 electrons, and dxy + dx²−y² − (dxz + dyz)/2 − dz² is −0.04, with z along the axis of Vzz. These counts move charge from anions to cations, so they compare only between sites with like neighbours, and to about 0.03 electron. A positive imbalance makes Vzz more positive, but uneven p orbitals, which aren't counted, often outweigh it.", "The gradient at Pt is what is left of large parts that cancel.", "At V1, V2, Ga1, Ga2 and Ga3, a coarser mesh of k-points may change the gradient by up to a quarter, or by 0.04 × 10²¹ V/m² where it is small."]}, "run_times": {"this_property": ["r²SCAN single point with electric field gradients (12 atoms, 1,080 k-points, spin-polarised): 94 s on 16 vCPUs (Intel Xeon).", "r²SCAN single point with electric field gradients on a coarser k-mesh as a check (12 atoms, 540 k-points, spin-polarised): 2.8 min on 4 vCPUs (Intel Xeon).", "r²SCAN single point (12 atoms, 540 k-points, spin-polarised): 47 s on 16 vCPUs (AMD EPYC).", "Together these used 49 vCPU-minutes."]}}